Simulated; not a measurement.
{"formula": "Na2CoGeO4", "space_group": "Pmn2_1", "property": "magnetic ordering temperature, exchange couplings and magnons", "method": {"name": "r²SCAN+U (U = 2.3 eV on Co) fit to collinear orders' energies, with a classical Monte Carlo", "program": "The DFT code and UppASD 6.0.2", "known_error": "On oxides and fluorides with a U it was mostly too low, and came within a quarter of the measured ordering temperature for 7 of 9 in our first test but only 1 of 11 in a second, where it gave 0.1 to 2 times the measured one, and it was far too high for a ferromagnetic iodide."}, "notes": ["The couplings are from the energies of collinear orders, with the relaxed crystal held. 18 runs were made, in cells of up to 32 atoms. The k-meshes have 24 to 48 points.", "The magnons are from linear spin-wave theory without anisotropy.", "The Curie–Weiss temperature is much rougher than an ordering temperature, and can have the wrong sign where couplings compete.", "A coupling's neighbours are the number of such pairs that an atom of its first site has, on average.", "With the same couplings, quantum spins S would have mean-field and Curie–Weiss temperatures (S + 1)/S times as large as these classical ones.", "With a U the couplings and magnons may still be too strong. Classical spins order too low, which can hide that in the temperature.", "The remaining notes are on the crystal's structure and ground state.", "A real form can lie above another if it is made at high pressure or temperature. DFT can also misrank two forms, as r²SCAN puts rutile above anatase, and hcp Co above bcc.", "In our tests on oxides, the gap in r²SCAN with a U missed measured ones by 0.5 eV on average, and was about as often too wide as too narrow.", "r²SCAN+U can choose the wrong magnetic order, or give one to a crystal that really has none."], "caution": "Some of these results are doubtful; see the notes after them.", "structure": {"cell": {"a": 6.395, "b": 6.217, "c": 5.347}, "sites": [["Na", "4b", 0.2466, 0.1638, 0], ["Co", "2a", 0, 0.353, 0.491], ["Ge", "2a", 0, 0.655, 0.9861], ["O", "2a", 0, 0.3991, 0.1241], ["O", "2a", 0, 0.6313, 0.6589], ["O", "4b", 0.2285, 0.8018, 0.0692]], "relaxed_in": "r²SCAN+U (U = 2.3 eV on Co)", "starting_structure": "a calculated one from the Materials Project"}, "values": {"neel_temperature_K": 2.3, "mean_field_temperature_K": 5.2, "curie_weiss_temperature_K": -4.5, "model_keeps_the_order": true, "magnon_bandwidth_meV": 0.96, "fastest_magnon_speed_km_per_s": 0.79, "slowest_magnon_speed_km_per_s": 0.15, "mean_spins_with_what_they_induce_μB": {"Co": 3.0}, "chief_couplings": [{"pair": "Co–Co", "distance_Å": 4.55, "neighbours": 4, "spins": "half opposed", "J_meV": 0.02}, {"pair": "Co–Co", "distance_Å": 5.35, "neighbours": 2, "spins": "opposed", "J_meV": -0.07}, {"pair": "Co–Co", "distance_Å": 6.22, "neighbours": 2, "spins": "parallel", "J_meV": 0.02}, {"pair": "Co–Co", "distance_Å": 6.39, "neighbours": 2, "spins": "opposed", "J_meV": -0.59}]}, "measured": ["Measured on Na2CoGeO4 (Pc): Néel temperature 4 K.", "Measured on Na2CoGeO4 (Pc): Néel temperature 3.5 K (approximate)."], "ground_state": {"method": "r²SCAN+U", "program": "dft", "energy_above_hull_meV_per_atom": 28, "magnetic_order": "antiferromagnetic"}, "notes_on_the_results": {"notes": ["They are fitted to E = −Σ J e·e over pairs of unit vectors, so a positive J favours parallel spins. There are 7 couplings, out to 8.3 Å, which take in those of longer bonds. Of the couplings, 3 are too small to tell from none, and taken as none. The fit has no separate term for one bond within that reach, at 8.20 Å, so its coupling is either missing or taken in by others. The fit misses the energies by 0.01 meV per spin, where those energies span 1.4 meV per spin.", "All of one atom's couplings add up to: Co +1.35 meV. In such a sum each counts as positive where it favours this order. In the model, parallel spins lie 1.3 meV per spin above this order, with the structure held.", "In the model this order is stable against every small turn, so no spiral, canting or other order lies lower.", "The remaining notes are on the crystal's structure and ground state.", "The crystal lies 28 meV per atom above another structure of this formula, a measured one (COD 1530341) in space group Pc."]}, "run_times": {"this_property": ["r²SCAN+U single point, 7 runs (32 atoms, spin-polarised): from 14 s to 22 s (both of those: 24 k-points) on 16 vCPUs (AMD EPYC), summing to 1.9 min.", "r²SCAN+U single point, 11 runs (spin-polarised): from 26 s (16 atoms, 48 k-points) to 57 s (32 atoms, 24 k-points) on 4 vCPUs (AMD EPYC), summing to 8.4 min.", "UppASD, classical Heisenberg Monte Carlo temperature scan with the model's ground state and spin waves (4 spins and 20 couplings per cell, supercells of some thousands of spins): 14 s on 16 vCPUs (Intel Xeon).", "Together these used 69 vCPU-minutes."]}}